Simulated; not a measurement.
{"formula": "ErPO4", "space_group": "I4_1/amd", "property": "the electronic and static permittivities, Born charges and optical vibrations at Γ", "method": {"name": "the dielectric response, starting from the crystal as relaxed in revPBE+D3", "program": "our DFT code", "run_in": "revPBE+D3", "as_run": ["Our DFT code calculated the response to a field and the vibrations at Γ by perturbation theory in revPBE+D3, for the relaxed crystal."], "by_quantity": ["birefringence: revPBE+D3, of the electrons alone, at long wavelengths; in size", "refractive index: revPBE+D3, of the electrons alone, at long wavelengths"], "in_general": "Perturbation theory gives the electronic permittivity and, except in most magnets, the Born charges. Where it can't take the ground state's functional, another stands in. Harmonic vibrations give the ions' part. Against measurements, r²SCAN's electronic permittivity was typically 5% off (HSE06's 2%), at worst 31% high or 66% low, and the top frequency 3%. Across 120 crystals, r²SCAN's static permittivity was typically 4% off below 20, and 21% above. Our DFT code gives the electrons' response and force constants. A repeat uses VASP. Our own scripts take slopes where runs give only forces or Berry phases, impose symmetry and sum rules, find the modes, and apply Gonze and Lee's formulas.", "caveats": ["Our PAW files hold the 4f electrons of Er in the core, as those of a trivalent ion, so its 4f moments and levels are left out unless a method treats that shell by name."]}, "notes": ["Our DFT code calculated the response to a field and the vibrations at Γ by perturbation theory in revPBE+D3, for the relaxed crystal."], "structure": {"origin_choice": 2, "cell": {"a": 6.855, "c": 6.01}, "sites": [["Er", "4a", 0, 0.75, 0.125], ["P", "4b", 0, 0.25, 0.375], ["O", "16h", 0, 0.0732, 0.2134]], "relaxed_in": "revPBE+D3", "starting_structure": "a measured one from the Crystallography Open Database"}, "values": {"electronic_permittivity": 3.28, "static_permittivity": 9.1, "refractive_index": 1.81, "birefringence": 0.105, "lowest_optical_vibration_at_Γ_in_cm⁻¹": 102, "highest_vibration_at_Γ_without_the_longitudinal_shift_in_cm⁻¹": 1035, "highest_vibration_at_Γ_with_the_longitudinal_shift_in_cm⁻¹": 1158}, "notes_on_the_results": {"notes": ["Electronic permittivity ε∞, with the ions held: 3.15 in the plane of a and b and 3.53 along c, with a mean of 3.28. Well below the gap and above the vibrations, the mean gives a refractive index of 1.810, and the birefringence is 0.105, with the higher index for a field along c.", "Born charges in e, as means over directions: Er +3.97, P +3.70 (principal values +3.36, +3.36 and +4.38), O −1.92 (principal values −2.95, −1.78 and −1.02).", "Static permittivity, with the ions free and the cell held: 8.60 in the plane of a and b and 10.1 along c, with a mean of 9.09. Of the 5.81 that the ions add to the mean, 2.75 comes from the vibration at 195 cm⁻¹ (kinetic energy 50% O, 34% Er and 16% P), 1.77 from that at 255 cm⁻¹ (55% O and 35% Er) and 0.56 from that at 963 cm⁻¹ (59% O and 41% P). The polar vibrations' mean frequency, weighted by what each adds and taken over inverse squares, is 238 cm⁻¹.", "Optical vibrations at Γ, without the longitudinal shift, run from 102 to 1035 cm⁻¹, and number 33. The lowest one's kinetic energy is 100% O, and the highest one's 61% O and 39% P. With the field that a long polar wave brings, the highest frequency in any direction is 1158 cm⁻¹, and that vibration's kinetic energy is 53% O and 47% P."]}, "run_times": {"this_calculation": ["Our DFT code, revPBE+D3 DFPT Γ-point phonons, permittivity and Born charges with their ground state (12 atoms, 4×4×4 k-mesh): 2.0 min on 4 vCPUs (Intel Xeon)."]}}